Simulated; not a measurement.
{"formula": "Sc2Ru3Al", "space_group": "Cmmm", "property": "optical response and colour of a metal", "method": {"name": "r²SCAN", "program": "dft", "known_error": "In our tests on 21 metals, its reflectance near 633 nm missed the measured one by 4 percentage points in the median, but by 19 to 28 in copper, TiN and AuAl₂, and in an earlier test by 38 in VN."}, "notes": ["The spectrum is that of independent particles, without local fields or spin–orbit coupling. The free electrons' damping isn't calculated, but taken as 0.1 eV. The transitions between bands are smeared by 0.1 eV, and their lifetimes, which would smooth peaks and dips, are left out.", "A reflectance is a flat surface's at normal incidence, and the colour is that of its mirror reflection in daylight. They and ε are means over polarisations. The film is free-standing and has that mean ε, and the sunlight is AM1.5G. The sphere is far smaller than the wavelength, and a value for a range is a mean over photon energy. The dip is the lowest clear local minimum from 390 to 750 nm, and its place is only rough.", "The lowest plasmon is taken as the first energy at which ε₁ rises through zero with an ε₂ under 2, or under 5 if that zero is sharp. The strongest peak of energy loss can lie far higher. Over 8 eV ε₁ often grazes zero, so the plasmon can be many eV wide, and another zero could have counted. Its energy hasn't been tested against measurement."], "structure": {"cell": {"a": 4.365, "b": 13.228, "c": 3.173}, "sites": [["Sc", "4i", 0, 0.3372, 0], ["Ru", "2c", 0.5, 0, 0.5], ["Ru", "4j", 0, 0.1602, 0.5], ["Al", "2a", 0, 0, 0]], "relaxed_in": "r²SCAN", "starting_structure": "a calculated one from the Alexandria database"}, "values": {"unscreened_plasma_energy_of_free_electrons_eV": 5.58, "least_unscreened_plasma_energy_over_polarisations_eV": 5.11, "polarisation_of_plasmon_and_onset": "along c", "lowest_plasmon_eV": 14.9, "interband_onset_eV": null, "reflectance_percent": {"450 nm": 40, "550 nm": 34, "633 nm": 45, "650 nm": 48}, "permittivity_at_633_nm": {"ε1": -0.23, "ε2": 7.6}, "dip_in_reflectance": {"wavelength_nm": 560, "reflectance_percent": 33}, "interband_ε2": {"0.5 eV": 66, "0.75 eV": 37, "1 eV": 30, "1.25 eV": 17, "1.5 eV": 11, "2 eV": 7.4, "3 eV": 14, "5 eV": 13}, "plasmonic_quality_−ε1/ε2_at_633_nm": 0.03, "colour_CIELAB": {"L*": 67, "a*": 7, "b*": -5, "C*": 9}, "sunlight_absorbed_by_an_opaque_piece_percent": 40, "daylight_through_a_10_nm_film_percent": 43, "width_of_hyperbolic_range_eV": 0.0, "absorption_of_a_small_sphere_in_water_um2_per_um3": {"400 to 700 nm": 16, "700 to 1350 nm": 6.9}, "mean_interband_ε2_from_800_to_2500_nm": 29}, "ground_state": {"method": "r²SCAN", "program": "dft", "energy_above_hull_meV_per_atom": 17, "magnetic_order": "none"}, "notes_on_the_results": {"notes": ["The free electrons' plasma energy is 5.58 eV (5.6 along a, 5.1 along b and 6.0 along c). The plasmon is given for light polarised along c, where the crystal conducts best. That polarisation's ε₁ first rises through zero at 1.69 eV, but with an ε₂ of 8.3 that is too damped to count as a plasmon. The lowest zero that is sharp, or has little loss, is the plasmon at 14.90 eV.", "Up to 8 eV, the mean ε₂ of the transitions between bands has a local peak of 18 at 4.0 eV. For light polarised along c, the ε₂ of the transitions between bands is already over 1 at 0.3 eV, the lowest energy that is looked at, so no onset is given. A clear window, in which it stays under 1 just above the plasmon, is looked for only where the plasmon lies under 5 eV.", "At 633 nm, by axis, ε is −1.4 + 6.8i along a, −4.8 + 6.0i along b and 5.6 + 10i along c. Depending on the polarisation, it reflects 41% along a, 57% along b and 36% along c, a contrast of 21 points.", "Between 0.5 and 5 eV, a small sphere of it in water absorbs with its most prominent peak at 2.00 eV, where its cross-section for each volume is 25 μm² per μm³ and ε is −3.7 + 5.7i for the polarisation that absorbs most. By 5 eV that cross-section has risen further, to 40. The sphere's plasmon needs ε₁ near −3.5 and a small ε₂.", "From 1.70 eV to 2.12 eV, ε₁ is negative for one polarisation and positive for another. But to count as hyperbolic it has to be larger in size than ε₂ in both, and no such range is 0.05 eV wide. Within that stretch it comes nearest at 2.00 eV, where ε is −0.34 + 6.8i along a, −3.7 + 5.7i along b and 6.0 + 11i along c."]}, "run_times": {"this_property": ["r²SCAN single point with independent-particle optics (6 atoms, 640 k-points, 160-point k-mesh for the optics, 92 bands, k·p interpolation between the k-points): 47 s on 4 vCPUs (AMD EPYC)."]}}